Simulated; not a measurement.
{"material": "amorphous Ta₄₂Ti₂₇Zr₂₁Hf₁₀ oxide", "nominal_atomic_percent": {"Hf": 3.12, "O": 68.85, "Ta": 13.08, "Ti": 8.41, "Zr": 6.54}, "how_its_cells_were_made": "The learned potential PET-MAD-S 1.6 cooled 6 melts of about 100 atoms (starting temperature 4000 to 4400 K) at 88 to 98 K/ps, with its pressure corrected to DFT's, to 45% of their starting temperature, and then to 300 K in a few ps. VASP, in r²SCAN+rVV10 without spin, then relaxed each glass's atoms and volume at 0 K. Springs kept the hot anions from pairing. So fast a quench leaves more disorder than a real glass has, and the composition may really crystallise or unmix.", "cell": "Number 6 of 6. One cell's values scatter about the glass's.", "atoms_in_the_cell": {"Hf": 4, "O": 66, "Ta": 12, "Ti": 8, "Zr": 6}, "structure": {"method": "A learned potential's quench, last relaxed in r²SCAN+rVV10 by our DFT code.", "cubic_cell_side_angstrom": 11.015, "positions_angstrom": {"Hf": [[5.98, 2.69, 10.47], [10.67, 5.46, 2.62], [6.7, 5.29, 2.02], [9.55, 7.67, 5.19]], "O": [[10.77, 7.49, 3.44], [8.17, 8.52, 4.15], [2.11, 1.5, 5.41], [9.47, 5.77, 9.64], [4.93, 2.73, 1.23], [10.25, 3.7, 1.51], [4.71, 7.0, 8.79], [4.35, 5.24, 2.12], [0.6, 4.32, 9.5], [6.39, 9.0, 6.43], [9.2, 3.08, 9.85], [6.47, 6.16, 0.15], [2.1, 6.1, 8.36], [0.37, 1.54, 3.24], [2.25, 6.61, 5.18], [6.73, 0.97, 0.64], [2.41, 9.64, 4.45], [5.7, 9.48, 9.07], [9.38, 5.55, 4.32], [6.07, 6.51, 3.47], [0.81, 3.79, 6.73], [8.62, 5.69, 1.75], [5.36, 9.71, 3.47], [2.95, 1.83, 8.04], [8.24, 6.74, 6.45], [5.92, 2.71, 8.48], [7.38, 3.78, 0.44], [11.01, 7.45, 8.46], [6.91, 3.58, 3.03], [4.53, 4.14, 10.23], [0.53, 8.53, 5.61], [1.5, 7.71, 10.74], [5.37, 4.94, 5.45], [2.61, 5.52, 10.9], [10.87, 0.06, 5.41], [10.28, 1.78, 7.7], [4.64, 7.47, 5.64], [4.21, 10.36, 0.85], [2.51, 8.61, 7.2], [10.89, 6.19, 6.15], [3.07, 3.82, 4.53], [3.9, 10.6, 6.98], [6.4, 0.32, 7.28], [4.95, 0.91, 9.77], [9.62, 2.71, 4.97], [4.33, 7.7, 0.31], [8.6, 10.79, 8.63], [2.21, 3.29, 1.8], [3.16, 1.0, 3.0], [6.72, 8.99, 0.34], [9.34, 4.46, 7.31], [0.54, 4.17, 3.99], [4.87, 2.25, 6.3], [6.07, 1.17, 3.97], [3.58, 7.62, 3.12], [8.5, 1.22, 2.87], [0.59, 10.43, 7.77], [9.08, 9.17, 6.78], [6.76, 5.19, 8.18], [7.32, 3.06, 6.12], [7.6, 7.77, 8.9], [1.66, 6.23, 2.51], [10.8, 5.94, 0.61], [8.45, 0.53, 5.64], [3.96, 4.47, 7.63], [1.93, 8.86, 2.03]], "Ta": [[1.59, 7.91, 3.85], [6.75, 1.33, 5.72], [0.55, 6.22, 9.91], [5.89, 4.02, 6.96], [9.97, 0.02, 7.17], [2.72, 7.22, 1.1], [5.72, 10.55, 10.91], [7.51, 9.44, 7.93], [9.23, 4.47, 0.21], [10.35, 4.36, 5.49], [2.03, 2.4, 3.48], [1.2, 7.21, 7.02]], "Ti": [[9.84, 1.16, 4.14], [8.32, 6.08, 8.07], [6.01, 7.6, 10.35], [6.87, 1.9, 2.49], [10.33, 3.43, 8.49], [3.73, 5.49, 9.16], [3.64, 4.02, 0.98], [4.6, 1.12, 7.91]], "Zr": [[3.58, 10.07, 2.77], [4.52, 8.56, 7.31], [2.68, 3.12, 6.52], [4.03, 5.83, 4.23], [6.24, 8.27, 4.43], [1.87, 10.56, 6.21]]}}, "density": {"method": "The volume that VASP's r²SCAN+rVV10 gave after the learned potential's quench.", "known_error": "It was 4% from the measured density (root mean square) in 45 oxide glasses and dense films.", "g_per_cm3": 6.05}, "thermal_conductivity": {"method": "Calculated by the harmonic theory of Allen and Feldman, in r²SCAN+rVV10 without spin, by our plane-wave PAW DFT code. That relaxed the cell's atoms again at its volume, to 0.003 eV/Å, and found its force constants by perturbation theory, at 500 eV and Γ. They were interpolated to 4×4×4 wavevectors, with the long-ranged forces of the Born charges. A mode's diffusivity sums its couplings to the others by the heat flux, and we gave that sum's delta function a Gaussian's standard deviation of 1.2 meV, which is four spacings of the lower half of the modes. The modes have Bose–Einstein statistics, and the structure is frozen at every temperature. Anharmonicity, the long free paths of sound waves, any electrons' heat and a film's interfaces are left out.", "known_error": "It usually reads low, and it failed its check on films. For about 55 bulk oxide glasses at room temperature, it gave a median 0.8 of the measured value, and 0.65 to 1.1 for eight in ten. About a quarter of those were measured as diffusivities, which we multiplied by our own heat capacities. For 19 oxide and nitride films the median was 0.8 too, but that range was 0.5 to 1.6, and it predicted the changes between one laboratory's films no better than assuming none. In–Zn and In–Ga–Zn oxides read 0.45 to 0.75, and no oxide of Hf or Zr could be checked. Other temperatures are nearly unchecked, and the cold values can be much lower still, as Si₃N₄'s was at 100 K.", "at_300_k_w_per_m_k": 0.701, "along_x_y_and_z_at_300_k_w_per_m_k": [0.658, 0.699, 0.746], "by_temperature_w_per_m_k": {"100 K": 0.335, "150 K": 0.468, "200 K": 0.569, "250 K": 0.645, "300 K": 0.701, "400 K": 0.774, "500 K": 0.817, "600 K": 0.842}}, "dielectric_response": {"method": "Perturbation theory in r²SCAN+rVV10 by our DFT code, on a shifted 2×2×2 mesh, with the ions' part from the harmonic modes at Γ. One soft mode can dominate that part in a cell.", "known_error": "These weren't themselves checked against measurements. In 356 oxide cells both constants were a median 2% above those of a method in VASP, whose static constant erred by about 25% against measured oxides. That one was 1.6 to 1.8 times too high for five of nine films with much La or Zr, and only 0.4 to 0.6 of the four highest measured constants, those of Nb₂O₅, SrTa₂O₆, LaLuO₃ and a bismuth borate.", "electronic_dielectric_constant": 4.21, "static_dielectric_constant": 19.1, "mean_born_charges_e": {"Hf": 5.28, "O": -2.44, "Ta": 5.81, "Ti": 4.8, "Zr": 5.29}}, "run_times": ["r²SCAN+rVV10 relaxation, perturbation theory with a field and Allen–Feldman sums in our DFT code (96 atoms): 658 s on 16 vCPUs (AMD EPYC)."]}